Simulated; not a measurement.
{"material": "an amorphous solid of 55.0% SiO₂, 25.0% Na₂O, 11.0% CaO, 8.0% MgO, 1.0% Al₂O₃ by moles", "nominal_atomic_percent": {"Al": 0.71, "Ca": 3.89, "Mg": 2.83, "Na": 17.67, "O": 55.48, "Si": 19.43}, "how_its_cells_were_made": "The learned potential PET-MAD-S 1.6 cooled 6 melts of about 100 atoms (starting temperature 3600 to 4000 K) at 79 to 87 K/ps, with its pressure corrected to DFT's, to 45% of their starting temperature, and then to 300 K in a few ps. VASP, in r²SCAN+rVV10 without spin, then relaxed each glass's atoms and volume at 0 K. Springs kept the hot anions from pairing. So fast a quench leaves more disorder than a real glass has, and the composition may really crystallise or unmix.", "cell": "Number 6 of 6. One cell's values scatter about the glass's.", "atoms_in_the_cell": {"Al": 1, "Ca": 4, "Mg": 3, "Na": 17, "O": 55, "Si": 19}, "structure": {"method": "A learned potential's quench, last relaxed in r²SCAN+rVV10 by our DFT code.", "cubic_cell_side_angstrom": 10.995, "positions_angstrom": {"Al": [[10.76, 10.06, 5.49]], "Ca": [[3.97, 9.72, 1.08], [7.41, 8.12, 2.33], [5.02, 5.92, 0.96], [10.17, 5.64, 2.41]], "Mg": [[1.84, 4.04, 0.28], [7.87, 10.6, 5.35], [0.76, 0.51, 0.12]], "Na": [[6.45, 8.38, 6.96], [0.73, 6.86, 6.31], [4.16, 9.12, 4.6], [5.49, 6.08, 8.24], [0.37, 8.32, 10.46], [10.92, 8.8, 2.66], [10.87, 0.54, 8.07], [3.35, 9.81, 8.6], [9.45, 8.59, 7.96], [7.25, 5.78, 5.38], [6.18, 0.48, 9.51], [9.06, 10.94, 2.71], [2.16, 3.61, 7.78], [4.7, 3.48, 4.03], [2.8, 6.44, 9.27], [7.86, 3.01, 3.83], [0.85, 3.58, 4.8]], "O": [[5.3, 8.54, 8.9], [0.2, 3.93, 1.26], [7.76, 6.09, 1.1], [4.13, 0.21, 10.4], [3.6, 5.39, 4.44], [9.77, 6.14, 10.36], [8.34, 9.18, 4.13], [8.95, 9.26, 1.18], [5.86, 8.26, 0.54], [2.24, 2.11, 0.25], [1.77, 0.51, 9.35], [1.15, 1.99, 2.93], [0.56, 7.14, 1.38], [10.97, 10.8, 3.87], [3.7, 0.19, 6.6], [9.95, 3.35, 3.43], [5.33, 6.77, 6.01], [3.22, 5.54, 7.2], [8.76, 6.71, 3.8], [9.44, 2.49, 9.91], [9.44, 10.59, 6.47], [5.44, 10.03, 2.89], [6.59, 3.66, 5.57], [2.76, 7.98, 0.13], [10.26, 10.34, 10.14], [10.61, 8.34, 5.08], [7.22, 6.92, 9.64], [2.51, 0.17, 4.28], [10.16, 1.54, 1.28], [8.39, 7.52, 6.32], [7.41, 0.79, 3.81], [1.21, 10.42, 6.42], [8.09, 2.88, 7.69], [1.18, 4.89, 9.66], [5.0, 1.2, 4.53], [10.01, 4.58, 8.27], [2.76, 7.42, 5.35], [0.25, 7.07, 8.46], [7.68, 9.42, 9.78], [6.03, 10.18, 5.89], [2.76, 5.51, 1.18], [5.63, 4.06, 1.99], [5.99, 1.48, 7.06], [8.08, 0.53, 0.07], [7.84, 2.83, 1.2], [4.5, 4.97, 10.03], [1.58, 10.6, 1.76], [2.82, 7.5, 2.76], [5.72, 3.81, 8.11], [7.85, 4.51, 9.82], [5.66, 1.45, 1.94], [0.97, 5.81, 4.03], [3.68, 2.52, 9.1], [1.79, 2.07, 6.14], [5.8, 2.68, 10.59]], "Si": [[6.17, 2.81, 1.2], [8.16, 5.94, 10.57], [8.81, 10.05, 10.81], [2.4, 6.48, 4.0], [5.18, 0.52, 6.02], [6.41, 8.32, 10.01], [2.24, 0.57, 5.9], [4.91, 3.53, 9.5], [6.6, 3.0, 7.0], [10.86, 2.77, 2.27], [8.86, 1.92, 0.33], [1.34, 0.37, 3.16], [3.0, 1.31, 10.05], [5.92, 0.52, 3.27], [10.88, 5.69, 9.19], [9.02, 7.89, 4.89], [3.85, 6.22, 5.92], [2.14, 7.0, 1.27], [8.85, 3.64, 8.89]]}}, "density": {"method": "The volume that VASP's r²SCAN+rVV10 gave after the learned potential's quench.", "known_error": "It was 4% from the measured density (root mean square) in 45 oxide glasses and dense films.", "g_per_cm3": 2.58}, "thermal_conductivity": {"method": "Calculated by the harmonic theory of Allen and Feldman, in r²SCAN+rVV10 without spin, by our plane-wave PAW DFT code. That relaxed the cell's atoms again at its volume, to 0.003 eV/Å, and found its force constants by perturbation theory, at 500 eV and Γ. They were interpolated to 4×4×4 wavevectors, with the long-ranged forces of the Born charges. A mode's diffusivity sums its couplings to the others by the heat flux, and we gave that sum's delta function a Gaussian's standard deviation of 1.2 meV, which is four spacings of the lower half of the modes. The modes have Bose–Einstein statistics, and the structure is frozen at every temperature. Anharmonicity, the long free paths of sound waves, any electrons' heat and a film's interfaces are left out.", "known_error": "It usually reads low, and it failed its check on films. For about 55 bulk oxide glasses at room temperature, it gave a median 0.8 of the measured value, and 0.65 to 1.1 for eight in ten. About a quarter of those were measured as diffusivities, which we multiplied by our own heat capacities. For 19 oxide and nitride films the median was 0.8 too, but that range was 0.5 to 1.6, and it predicted the changes between one laboratory's films no better than assuming none. In–Zn and In–Ga–Zn oxides read 0.45 to 0.75, and no oxide of Hf or Zr could be checked. Other temperatures are nearly unchecked, and the cold values can be much lower still, as Si₃N₄'s was at 100 K.", "at_300_k_w_per_m_k": 0.791, "along_x_y_and_z_at_300_k_w_per_m_k": [0.843, 0.786, 0.745], "by_temperature_w_per_m_k": {"100 K": 0.451, "150 K": 0.596, "200 K": 0.686, "250 K": 0.747, "300 K": 0.791, "400 K": 0.85, "500 K": 0.886, "600 K": 0.91}}, "dielectric_response": {"method": "Perturbation theory in r²SCAN+rVV10 by our DFT code, on a shifted 2×2×2 mesh, with the ions' part from the harmonic modes at Γ. One soft mode can dominate that part in a cell.", "known_error": "These weren't themselves checked against measurements. In 356 oxide cells both constants were a median 2% above those of a method in VASP, whose static constant erred by about 25% against measured oxides. That one was 1.6 to 1.8 times too high for five of nine films with much La or Zr, and only 0.4 to 0.6 of the four highest measured constants, those of Nb₂O₅, SrTa₂O₆, LaLuO₃ and a bismuth borate.", "electronic_dielectric_constant": 2.39, "static_dielectric_constant": 7.51, "mean_born_charges_e": {"Al": 2.4, "Ca": 2.28, "Mg": 1.9, "Na": 1.06, "O": -1.64, "Si": 2.88}}, "run_times": ["r²SCAN+rVV10 relaxation, perturbation theory with a field and Allen–Feldman sums in our DFT code (99 atoms): 456 s on 16 vCPUs (AMD EPYC)."]}